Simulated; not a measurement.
{"formula": "CeGdCl3", "space_group": "C2/m", "property": "Bader charges", "method": {"name": "r²SCAN+U (U = 1 eV on Ce), with Bader's analysis of the density", "program": "our DFT code", "known_error": "In our tests on over 100 crystals, our DFT code's and VASP's mean charges of an element differed by 0.01 e in the median, and by about 0.3 e at most, in perchlorates, where our DFT code's match a calculation with all the electrons."}, "notes": ["A Bader charge is not an oxidation state: in a salt it's usually smaller, and in an alloy it also counts how the atoms share the space.", "Our own script averages the atoms' charges, and gives any maximum of the density on a bond between two like atoms of a non-metal or metalloid to those atoms.", "The remaining notes are on the crystal's structure and ground state.", "In our tests on UO₂, CeO₂ and CeF₃, the gap in r²SCAN+U was about 1 to 3 eV too narrow (against the measured gaps in Chen and Kaltsoyannis, J. Phys. Chem. C 126, 11426, 2022; Lukens et al., Chemical Science, 2023; and Itoh et al., Journal of Luminescence, 2009).", "r²SCAN+U can choose the wrong magnetic order, or give one to a crystal that really has none."], "caution": "The crystal's structure or ground state is in some doubt; see the notes after the results.", "values": {"mean_charges_e": {"Ce": 0.99, "Gd": 1.33, "Cl": -0.77}, "mean_basin_volumes_Å3": {"Ce": 29.0, "Gd": 23.9, "Cl": 30.1}}, "structure": {"cell": {"a": 15.572, "b": 4.038, "c": 10.324, "beta": 117.36}, "sites": [["Ce", "4i", 0.0906, 0, 0.4442], ["Gd", "4i", 0.3597, 0, 0.2026], ["Cl", "4i", 0.1609, 0, 0.0065], ["Cl", "4i", 0.2687, 0, 0.3771], ["Cl", "4i", 0.4588, 0, 0.7768]], "relaxed_in": "r²SCAN+U (U = 1 eV on Ce)", "starting_structure": "a calculated one from the Open Quantum Materials Database"}, "ground_state": {"method": "r²SCAN+U", "program": "our DFT code", "energy_above_hull_meV_per_atom": 50, "magnetic_order": "antiferromagnetic"}, "notes_on_the_results": {"notes": ["The remaining notes are on the crystal's structure and ground state.", "An order of the f orbitals strains the crystal by up to 0.6% and shifts atoms by up to 0.02 Å, which is averaged out in the structure that is given."]}, "run_times": {"this_property": ["Our DFT code, r²SCAN+U single point with Bader charges (20 atoms, 72 k-points, spin-polarised): 4.5 min on 16 vCPUs (Intel Xeon)."]}}